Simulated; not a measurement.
{"formula": "MgCdTeSe", "space_group": "R3m", "property": "electronic permittivity and Born charges", "method": {"name": "HSE06 perturbation theory, with the ions held, on the structure from r²SCAN+rVV10", "program": "dft", "known_error": "In our tests of HSE06 on 19 crystals without moments, the electronic permittivity was typically 2% from the measured one, and at worst 35% too low."}, "notes": ["Those differ slightly, which adds to the error of any difference between the runs, and can by itself fail a check.", "The indices and the reflectance, at normal incidence, hold well below the gap and above the vibrations, and the polarisability is by Clausius and Mossotti's relation. A single permittivity is a mean over directions, and the single index and the reflectance follow from the mean electronic permittivity. The principal indices are listed lowest first, and the birefringence is their spread.", "Tensors have x along a and y in the plane of a and b, and a Born tensor is that of the atom at its site's listed position, with a row for each direction of the field.", "The structure's stability wasn't tested in HSE06.", "The values leave out spin–orbit coupling.", "The remaining notes are on the crystal's structure and ground state.", "The gap in r²SCAN+rVV10 is typically 20 to 30% too narrow, by our tests.", "With spin–orbit coupling a gap in r²SCAN+rVV10 is usually too narrow, so it needn't be nearer the real one than the gap without."], "caution": "Some of these results are doubtful; see the notes after them.", "values": {"electronic_permittivity": 5.57, "refractive_index": 2.36, "principal_refractive_indices": [2.343, 2.369, 2.369], "birefringence": 0.026, "reflectance_below_the_gap": 0.164, "electronic_polarisability_Å3_per_formula_unit": 17.5, "electronic_permittivity_tensor": [[5.61, 0, 0], [0, 5.61, 0], [0, 0, 5.49]], "born_charges_e": [{"site": "Mg", "mean": 2.02, "tensor": [[1.95, 0, 0], [0, 1.95, 0], [0, 0, 2.16]]}, {"site": "Cd", "mean": 2.05, "tensor": [[2.09, 0, 0], [0, 2.09, 0], [0, 0, 1.98]]}, {"site": "Te", "mean": -1.99, "tensor": [[-2.01, 0, 0], [0, -2.01, 0], [0, 0, -1.95]]}, {"site": "Se", "mean": -2.08, "tensor": [[-2.02, 0, 0], [0, -2.02, 0], [0, 0, -2.19]]}]}, "structure": {"cell": {"a": 4.409, "c": 21.656}, "sites": [["Mg", "3a", 0, 0, 0], ["Cd", "3a", 0, 0, 0.4864], ["Te", "3a", 0, 0, 0.8709], ["Se", "3a", 0, 0, 0.364]], "relaxed_in": "r²SCAN+rVV10", "starting_structure": "a calculated one from the Alexandria database"}, "ground_state": {"method": "r²SCAN+rVV10", "program": "dft", "energy_above_hull_meV_per_atom": 72, "magnetic_order": "none"}, "notes_on_the_results": {"notes": ["The field's k-mesh was a little too coarse. So HSE06's response is corrected by two thirds of the change that r²SCAN shows from that mesh to a converged one, since HSE06's electronic permittivity changed by about that share in our tests. Uncorrected, the mean electronic permittivity is 5.42.", "Where the gap without exact exchange is narrow or closed, as it is here, HSE06's electronic permittivity can be far off."]}, "run_times": {"this_property": ["HSE06 single point (4 atoms, 64 k-points): 12 s on 16 vCPUs (AMD EPYC).", "HSE06 DFPT permittivity and Born charges with their ground state (4 atoms, 64 k-points): 3.2 min on 16 vCPUs (AMD EPYC).", "r²SCAN DFPT permittivity and Born charges with their ground state (4 atoms, 64 k-points): 50 s on 4 vCPUs (AMD EPYC).", "r²SCAN DFPT permittivity and Born charges with their ground state (4 atoms, 196 k-points, further k-points of its own for the field's response): 46 s on 4 vCPUs (AMD EPYC).", "Together these used 62 vCPU-minutes."]}}